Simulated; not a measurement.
{"formula": "TlCu2BrCl2", "space_group": "P2_1/m", "property": "orbital make-up of the electronic states", "method": {"name": "r²SCAN+rVV10, with Löwdin's projections of the states", "program": "our DFT code", "known_error": "In our tests on 61 crystals, our DFT code and VASP agreed within 0.05 eV on a centre and 1 point on a share nine times in ten, but another choice of orbitals often changes a share by 10 to 60% of itself, and typically moves a centre by 0.1 eV, or by 0.3 for an early metal's d and 0.7 for a metal's p."}, "notes": ["Our DFT code projects the states on free atoms' orbitals, made orthogonal by Löwdin's method, and our own script averages over energy, so counts and shares are approximate.", "A shell's centre is the mean energy of the middle 80% of its filled states, over all its element's atoms, and its marks are the means around their 10% and 90% points. Its count includes its share of the bonds, so a formally empty shell has one too.", "The shares of the highest filled and the lowest empty state are means over any states that are degenerate with them. Those within 0.3 eV can differ, since a flatter band nearby can outweigh that state.", "These states are calculated without spin–orbit coupling, which would split Br 4p and Tl 6p.", "The remaining notes are on the crystal's structure and ground state.", "r²SCAN binds monovalent Cu in halides too weakly against divalent Cu and the metal, by 0.3 to 0.5 eV for each Cu atom in our tests against measurement. So it makes the real CuCl, CuBr and CuI unstable, and halides with less Cu too stable.", "r²SCAN+rVV10 puts Cu's and Ag's filled d levels too high, so such a compound's gap is typically 1 to 2 eV too narrow, and can close.", "With spin–orbit coupling a gap in r²SCAN+rVV10 is usually too narrow, so it needn't be nearer the real one than the gap without."], "caution": "Some of these results are doubtful; see the notes after them.", "structure": {"cell": {"a": 7.397, "b": 5.223, "c": 7.651, "beta": 110.04}, "sites": [["Tl", "2e", 0.1638, 0.25, 0.3303], ["Cu", "4f", 0.3875, 0.0015, 0.8308], ["Br", "2e", 0.6962, 0.25, 0.921], ["Cl", "2e", 0.1081, 0.25, 0.7214], ["Cl", "2e", 0.6154, 0.25, 0.4181]], "relaxed_in": "r²SCAN+rVV10", "starting_structure": "a calculated one from the Alexandria database"}, "values": {"filled_shells": {"Tl 6s": {"electrons_per_atom": 2.0, "centre_eV": -4.35, "lower_mark_eV": -6.1, "upper_mark_eV": -2.4}, "Tl 6p": {"electrons_per_atom": 0.8, "centre_eV": null, "lower_mark_eV": null, "upper_mark_eV": -1.0}, "Cu 3d": {"electrons_per_atom": 9.8, "centre_eV": -1.1, "lower_mark_eV": -3.2, "upper_mark_eV": -0.2}, "Br 4p": {"electrons_per_atom": 5.4, "centre_eV": -4.01, "lower_mark_eV": -5.6, "upper_mark_eV": -0.6}, "Cl 3p": {"electrons_per_atom": 5.5, "centre_eV": -3.68, "lower_mark_eV": -5.5, "upper_mark_eV": -1.0}}, "shares_within_0.3_eV_of_the_valence_band_top_percent": {"Cu 3d": 75, "Cl 3p": 13, "Br 4p": 10, "Tl 6p": 1, "Tl 6s": 1, "the rest": 1}, "shares_within_0.3_eV_of_the_conduction_band_bottom_percent": {"Tl 6p": 38, "Cl 3p": 9, "Br 4p": 7, "Cu 3d": 2, "Tl 6s": 2, "the rest": 42}, "shares_of_the_highest_filled_state_percent": {"Cu 3d": 65, "Br 4p": 26, "Cl 3p": 7, "Tl 6s": 1, "the rest": 1}, "shares_of_the_lowest_empty_state_percent": {"Tl 6p": 43, "Cl 3p": 8, "Br 4p": 5, "Cu 3d": 2, "Tl 6s": 2, "the rest": 40}}, "ground_state": {"method": "r²SCAN+rVV10", "program": "our DFT code", "energy_above_hull_meV_per_atom": 26, "magnetic_order": "none"}, "notes_on_the_results": {"notes": ["Part of Tl 6p lies far down, among the s bands, which pull its lower mark down to −16.0 eV, and can pull its centre too, which comes out at −6.19 eV, so neither is given as a value.", "Energies are from the valence-band top, and states are counted down to −12 eV, or −17 for Tl 6s, Tl 6p, Br 4p and Cl 3p. A shell may have gaps between its marks, so its centre is a mean and needn't be a level. Weight in a distant band can pull a mark far out, and the centre too.", "The rest of the states lies in shells that aren't named, such as most elements' outer s, or in no orbital, as between the atoms. At the conduction-band bottom it is so large that the named shells are a poor description. Most metals' empty p shells aren't projected on, so their neighbours' counts and shares take in part of that weight."]}, "run_times": {"this_property": ["Our DFT code, r²SCAN+rVV10 single point with density of states (12 atoms, 80 k-points, 704-point k-mesh for the density of states): 67 s on 16 vCPUs (Intel Xeon)."]}}